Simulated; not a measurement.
{"formula": "NiFe5O8", "space_group": "C2/m", "property": "phonon spectrum", "method": {"name": "harmonic phonons by finite displacements in r²SCAN+U", "program": "Our DFT code for the forces and phonopy 4.13 for the interpolation, with our own scripts for the force constants and sums", "known_error": "In our tests of r²SCAN, 11 of 136 crystals with a measured structure had an imaginary mode, and in 7 crystals whose lowest mode was at 20i to 73i cm⁻¹, VASP's lay within 9 cm⁻¹ of it."}, "notes": ["The force constants are from frozen waves at 6 distinct wavevectors, on a superlattice that is at least 11 Å across.", "The LO–TO splitting is from Born charges and ε∞ found by perturbation theory in our DFT code with PBEsol+U, on the crystal as relaxed in PBEsol+U, with a U of 3.5 eV on Fe and 6.2 eV on Ni, so the longitudinal modes and the highest frequency are less sure than the rest.", "The zone's boundary is listed only where a wave doubles the cell.", "The forces are those of its calculated ferrimagnetic order at 0 K.", "The dispersion's lines are in the reciprocal axes of the conventional cell, and run from Γ up to the wave that doubles the primitive cell. A point with * is interpolated, which is least sure for the lowest branches, and can make a real mode imaginary. At ζ = 0 the longitudinal modes have their shift for that direction.", "A negative frequency is an imaginary one.", "Wavevectors q are in the reciprocal axes of the conventional cell.", "The remaining notes are on the crystal's structure and ground state.", "In our tests on oxides, the gap in r²SCAN with a U missed measured ones by 0.5 eV on average, and was about as often too wide as too narrow.", "r²SCAN+U can choose the wrong magnetic order, or give one to a crystal that really has none.", "With a U, an order of the d orbitals can distort a crystal far more than it really does."], "caution": "Some of these results are doubtful; see the notes after them.", "structure": {"cell": {"a": 10.283, "b": 5.962, "c": 5.895, "beta": 124.98}, "sites": [["Ni", "2a", 0, 0, 0], ["Fe", "2c", 0, 0, 0.5], ["Fe", "4f", 0.25, 0.25, 0.5], ["Fe", "4i", 0.38, 0, 0.1292], ["O", "4i", 0.2468, 0, 0.2603], ["O", "4i", 0.2522, 0, 0.7374], ["O", "8j", 0.0107, 0.244, 0.2602]], "relaxed_in": "r²SCAN+U (U = 2.4 eV on Ni and 2.5 eV on Fe)", "starting_structure": "a calculated one from the Materials Project"}, "values": {"has_imaginary_modes": null, "most_imaginary_frequency_cm-1": null, "most_imaginary_at": null, "highest_frequency_cm-1": null, "optical_frequencies_at_gamma_cm-1": null, "frequencies_at_zone_boundary_cm-1": null, "dispersion_cm-1": null, "density_of_states": null, "mean_frequency_cm-1": null, "zero_point_energy_meV_per_atom": null, "vibrational_entropy_J_per_K_mol_atoms": null, "isochoric_heat_capacity_J_per_K_mol_atoms": null}, "ground_state": {"method": "r²SCAN+U", "program": "our DFT code", "energy_above_hull_meV_per_atom": 0, "magnetic_order": "ferrimagnetic"}, "notes_on_the_results": {"notes": ["There are imaginary modes at 6 of the 6 wavevectors that were calculated. The lowest calculated mode is 661i cm⁻¹ at the zone-boundary point q = (1, 0, 0). It has 73% of its kinetic energy on O and 27% on Fe. O moves furthest. So the crystal, as calculated, would distort at 0 K. But the noise in the force constants is put at 0.20 eV/Å², far above the usual. With a Hubbard U that can mean that the slightest shifts rearrange the electrons, so that the forces aren't proportional to them. The size of that frequency then means little.", "The optical frequencies at Γ are without the shift of the longitudinal modes, which takes none above the highest.", "The sums over the modes don't count as values, since they need every mode to be real. With every imaginary mode, which is 2.4% of all, taken as a real one of the same size, the sums over the zone give a mean frequency of 356 cm⁻¹, a zero-point energy of 66.2 meV per atom, and at 298 K an entropy of 17.7 and a heat capacity of 19.2 J/(K·mol of atoms). The lowest gap in the spectrum runs from 496 to 529 cm⁻¹.", "With a Hubbard U, so large an imaginary mode, beside unusually noisy force constants, probably means that the electrons' calculated state is itself unstable, or nearly so, to an order of charges or orbitals that its cell or symmetry leaves out. It then doesn't show that the real crystal distorts. So none of its frequencies counts as a value.", "Its d or f orbitals are ordered, and how its modes split depends on which of their states the search found.", "The remaining notes are on the crystal's structure and ground state.", "The crystal's relaxation began in space group R-3m with 14 atoms in the primitive cell, and didn't keep that symmetry."]}, "run_times": {"this_property": ["Our DFT code, r²SCAN+U single point, 120 runs (spin-polarised): from 26 s (14 atoms, 384 k-points) to 5.1 min (28 atoms, 192 k-points) on 16 vCPUs (AMD EPYC), summing to 6.1 h.", "Our DFT code, PBEsol+U single point, 4 runs (14 atoms, spin-polarised): from 7 s (48 k-points, light settings) to 17 s (4×4×4 k-mesh) on 4 vCPUs (AMD EPYC), summing to 43 s.", "Our DFT code, PBEsol+U single point (14 atoms, 384 k-points, spin-polarised): 18 s on 16 vCPUs (AMD EPYC).", "Our DFT code, PBEsol+U search for the lowest filling of the orbitals, 2 runs (14 atoms, 16 k-points, spin-polarised, light settings): 6 s to 2.1 min each on 4 vCPUs (AMD EPYC).", "Our DFT code, PBEsol+U relaxation, 2 runs (14 atoms, spin-polarised): 20 s (294 k-points, 2 steps) and 23 s (5×5×5 k-mesh, 9 steps) on 16 vCPUs (AMD EPYC).", "Our DFT code, PBEsol+U single point with band energies, 3 runs (14 atoms, 294 k-points, spin-polarised): from 14 s (bands at 26 k-points) to 25 s (bands at 240 k-points) on 16 vCPUs (AMD EPYC), summing to 54 s.", "Our DFT code, PBEsol+U DFPT permittivity and Born charges with their ground state (14 atoms, 294 k-points, further k-points of its own for the field's response, spin-polarised): 3.9 min on 16 vCPUs (AMD EPYC).", "phonopy, phonon spectrum and thermal properties from given force constants (14 atoms): 5 s on 4 vCPUs (AMD EPYC).", "phonopy, phonon density of states from given force constants (14 atoms): 3 s on 4 vCPUs (AMD EPYC).", "phonopy, phonon dispersion from given force constants (14 atoms): 2 s on 4 vCPUs (AMD EPYC).", "Together these used 99 vCPU-hours."]}}